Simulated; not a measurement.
{"formula": "NaV(SO4)2", "space_group": "R-3", "property": "band gap", "method": {"name": "HSE06, without phonons or spin–orbit coupling", "program": "dft", "known_error": "In our tests on seven magnetic oxides of Ti or V, HSE06's gap was 0.9 to 2.2 eV wider than the measured one."}, "notes": ["The least direct gap is taken within one spin.", "Excitations within a partly filled d shell can absorb light far below this gap.", "Coordinates of k are in the reciprocal axes of the conventional cell.", "The remaining notes are on the crystal's structure and ground state.", "r²SCAN+U can choose the wrong magnetic order, or give one to a crystal that really has none."], "caution": "The crystal's structure or ground state is in some doubt; see the notes after the results.", "structure": {"cell": {"a": 4.751, "c": 21.936}, "sites": [["Na", "3a", 0, 0, 0], ["V", "3b", 0, 0, 0.5], ["S", "6c", 0, 0, 0.2444], ["O", "6c", 0, 0, 0.3104], ["O", "18f", 0.0212, 0.3048, 0.2212]], "relaxed_in": "r²SCAN+U (U = 1 eV on V)", "starting_structure": "a calculated one from the Alexandria database"}, "values": {"band_gap_eV": 3.41, "gap_type": "indirect", "valence_top_at": "zone-boundary point k = (0, 0.5, 1)", "conduction_bottom_at": "Γ", "least_direct_gap_eV": 3.51, "least_direct_gap_at": "zone-boundary point k = (0, 0.5, 1)", "sizes_of_the_largest_moments_within_atomic_spheres_μB": {"V": 1.58}}, "ground_state": {"method": "r²SCAN+U", "program": "dft", "energy_above_hull_meV_per_atom": 18, "band_gap_eV": 1.72, "magnetic_order": "ferromagnetic", "kind_of_order_is_decided_in_this_method": false}, "notes_on_the_results": {"notes": ["Both edges belong to the majority spin.", "The remaining notes are on the crystal's structure and ground state.", "The crystal lies 18 meV per atom above another structure of this formula, a measured one (COD 1559539) in space group C2/m.", "The magnetic order is undecided, since the lowest states are too close to rank with confidence."]}, "run_times": {"this_property": ["HSE06 single point with band energies (12 atoms, 49 k-points, bands at 3 k-points, spin-polarised): 21 s on 16 vCPUs (Intel Xeon)."]}}